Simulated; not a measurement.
{"material": "amorphous SiO₂/largely crystalline HfO₂ with an oxide layer of 75% Be and 25% Ge", "family": "dipole layers between amorphous silica and largely crystalline hafnia", "design": {"dopant": "Be", "codopant": "Ge", "share": 25}, "added_cations_1e14_per_cm2": {"Be": 5.44, "Ge": 1.81}, "method": "Learned potentials made this structure. NEP89 quenched the two films, and PET-MAD relaxed them, and then, with every mass set to 25 u, melted the middle of the stack at 5000 K, held it at 3200 K for 4.5 ps, cooled it to 1400 K in 9 ps and then to 100 K, and relaxed it. r²SCAN at 500 eV (PAW, Γ point, dipole correction) then relaxed it for up to 12 steps, towards 0.12 eV/Å. Atoms tagged 0 stayed where the potentials put them, and those tagged 2 moved as one body. The undoped stacks' and crystalline oxides' values were calculated beforehand in the DFT code, with the same PAW files. A threshold shift is the vacuum step of a blank, which is the same stack with a layer of HfO₂, less this stack's.", "check_against_measurements": "This method missed its check: for six elements, differences between mean shifts were 0.32 V off, where 0.25 was allowed and predicting no change gives 0.44. That supports a large change's direction, and not its size. The other quantities are unchecked. No measured shift was compared for Be. No measured shift was compared for Ge.", "limits": "There is no silicon channel, gate metal or fixed charge, and the layer was put at the interface by hand. The potentials have no explicit long-range electrostatics. PET-MAD's energies favour large dipoles more than r²SCAN's do, so it probably exaggerates differences between layers. The slab's free faces can set its gap. The melt's height is fixed by an assumed volume for each oxide, which the added thickness mostly repeats.", "note": "This is one small glass. Its step scatters from glass to glass by 0.6 to 1.2 V, depending on the layer, so only the mean of many is a prediction. A state's shares are as the DFT code divides it among the atoms, and another division would give other shares.", "zero_of_the_shifts": "The blank only adds HfO₂ to HfO₂, which should shift nothing, yet its vacuum step lies 0.26 ± 0.05 V from that of the stack with no layer, for an unknown cause. So the zero of these shifts is unsure by about that much, and those from the blank were mostly more negative than the measured ones.", "threshold_shift_of_all_cells_V": {"mean": 0.095, "standard_error": 0.079, "cells": 124, "mean_from_the_stack_with_no_layer": 0.355}, "r2SCAN": {"vacuum_step_hafnia_less_silica_eV": -2.453, "slab_gap_eV": 3.625, "highest_filled_state_shares": {"O": 0.93, "Si": 0.04, "Hf": 0.0, "Be": 0.02, "Ge": 0.0}, "lowest_empty_state_shares": {"O": 0.4, "Si": 0.0, "Hf": 0.6, "Be": 0.0, "Ge": 0.0}, "threshold_shift_V": 1.537, "largest_force_left_eV_per_angstrom": 0.112, "dopants": {"Be": {"effective_coordination_number": 3.18, "oxygen_bond_angstrom": 1.579, "share_of_its_oxygens_on_Si": 0.67, "share_of_its_oxygens_on_Hf": 0.5}, "Ge": {"effective_coordination_number": 4.37, "oxygen_bond_angstrom": 1.797, "share_of_its_oxygens_on_Si": 0.11, "share_of_its_oxygens_on_Hf": 0.89}}, "Si_O_Si_bridges": 39, "oxygens_on_one_Si": 18, "O_O_bonds": 0}, "structure_from_the_learned_potentials": {"cell_angstrom": [10.5, 10.5, 29.0], "elements": "O O O O O O O O O O Si O O Si O Si O Si Si Si O O Si O Si Si O O O O O O O O O Si Si Si Si O O O O Si Si Si Si O O O O O O Si O Si Si Si O Si Si O O O Si O O O O O O O O O Hf O O Hf O O O O Hf Hf O Hf Hf O O O O O O O Hf Hf Hf O O O Hf O O O O Hf O O O O O Hf Hf O O O O Hf O O O Hf Hf O O Hf Hf O O O Hf O Hf O O Hf Hf O Hf O Hf O O O O Be O Be O O Be Be O Be O Ge Ge O O O Be O", "tags": "111111010110011001101100110001111110100000001100101011010100010101000000212212122222111121121111122112211112221212222211212122112222211111212211111111111111111111", "positions_angstrom": [[3.178, 4.323, 12.911], [3.486, 1.51, 16.054], [7.186, 8.817, 12.638], [10.49, 9.724, 11.464], [2.334, 2.082, 13.787], [9.303, 5.07, 11.64], [4.453, 9.65, 7.222], [6.816, 0.604, 13.673], [8.537, 1.467, 6.773], [0.33, 7.068, 11.044], [3.975, 8.193, 12.391], [7.376, 3.233, 5.46], [0.946, 4.693, 7.462], [3.574, 2.812, 12.81], [5.947, 0.193, 11.113], [6.876, 3.673, 9.383], [5.668, 2.308, 6.985], [4.718, 1.472, 17.045], [1.814, 1.957, 10.586], [7.638, 4.477, 6.501], [7.032, 4.573, 10.672], [7.014, 2.103, 9.798], [7.037, 1.801, 6.245], [3.736, 7.984, 9.28], [0.752, 2.214, 13.301], [0.137, 10.302, 9.932], [4.227, 7.091, 6.874], [0.634, 2.072, 7.053], [2.06, 8.692, 7.355], [4.643, 9.528, 13.055], [7.016, 5.752, 12.989], [3.885, 5.718, 10.752], [5.179, 2.9, 17.722], [1.62, 0.475, 9.964], [1.448, 7.971, 17.901], [10.15, 5.696, 7.485], [7.806, 4.64, 12.061], [1.544, 3.213, 7.791], [5.978, 0.838, 9.632], [6.539, 0.26, 5.868], [0.088, 8.867, 9.187], [5.784, 6.479, 8.85], [7.687, 3.846, 7.999], [4.573, 2.698, 8.111], [0.079, 8.476, 14.976], [4.668, 6.852, 9.989], [0.469, 8.68, 7.605], [9.09, 5.178, 6.36], [5.293, 7.804, 11.22], [5.279, 3.87, 9.025], [0.389, 8.043, 13.466], [10.352, 9.984, 6.829], [3.204, 2.154, 11.348], [6.16, 10.02, 12.6], [9.738, 0.863, 8.96], [0.815, 8.346, 11.933], [5.798, 6.813, 7.243], [9.446, 6.344, 10.548], [4.536, 1.378, 9.067], [9.944, 0.983, 7.359], [3.575, 8.362, 7.691], [8.386, 1.942, 15.325], [6.461, 5.6, 6.414], [7.746, 3.218, 12.928], [6.073, 9.755, 7.084], [4.251, 0.479, 18.21], [9.519, 5.755, 8.979], [6.605, 8.215, 6.932], [3.15, 3.108, 7.45], [6.627, 10.364, 8.5], [1.504, 2.949, 9.379], [10.481, 7.232, 7.088], [4.73, 1.428, 21.723], [0.623, 2.2, 11.714], [1.228, 8.149, 23.112], [1.225, 9.403, 21.529], [6.428, 4.963, 19.901], [6.476, 5.564, 22.012], [3.048, 8.096, 19.835], [1.23, 6.678, 21.725], [6.476, 4.19, 23.482], [8.224, 9.405, 21.53], [9.977, 5.566, 22.012], [4.729, 2.897, 23.114], [5.693, 4.29, 15.362], [1.232, 9.289, 19.425], [1.719, 0.727, 15.69], [8.786, 0.42, 17.632], [8.227, 6.68, 21.722], [10.036, 0.194, 19.804], [1.429, 0.441, 18.042], [1.231, 4.152, 21.532], [4.519, 8.164, 17.722], [6.473, 0.118, 19.867], [6.96, 3.09, 16.332], [1.297, 4.066, 19.412], [7.772, 10.417, 15.703], [2.979, 1.75, 23.54], [2.977, 4.191, 23.491], [7.273, 9.048, 17.218], [8.298, 4.511, 19.363], [9.973, 1.751, 23.54], [2.979, 7.001, 23.54], [2.858, 2.758, 19.132], [9.248, 9.42, 15.052], [10.236, 6.747, 17.829], [1.378, 5.413, 17.891], [6.477, 9.441, 23.488], [8.228, 1.433, 21.714], [4.728, 6.68, 21.721], [6.519, 8.109, 19.438], [9.975, 0.315, 22.013], [4.656, 4.127, 19.285], [6.476, 6.999, 23.539], [9.977, 7.001, 23.538], [4.734, 9.404, 21.527], [4.725, 4.152, 21.531], [2.977, 0.315, 22.012], [3.028, 5.311, 19.867], [8.192, 4.501, 15.237], [1.226, 1.428, 21.729], [3.061, 6.817, 18.339], [4.729, 8.149, 23.112], [8.204, 6.088, 18.036], [2.978, 9.442, 23.481], [8.227, 2.899, 23.108], [4.79, 9.367, 19.433], [7.846, 3.218, 18.039], [8.228, 4.157, 21.526], [6.482, 1.748, 23.537], [8.227, 8.15, 23.113], [9.976, 4.193, 23.484], [6.48, 0.312, 22.012], [2.86, 0.078, 20.005], [4.777, 5.647, 17.977], [8.075, 9.535, 19.173], [6.354, 7.171, 17.574], [9.778, 8.274, 19.095], [1.227, 2.901, 23.117], [0.282, 1.932, 16.538], [2.978, 5.563, 22.017], [9.972, 9.442, 23.485], [10.106, 5.391, 19.826], [6.119, 1.136, 16.304], [0.251, 0.946, 14.218], [3.633, 5.606, 12.286], [2.452, 8.577, 11.847], [9.948, 2.022, 15.217], [1.368, 9.33, 15.539], [10.253, 2.827, 19.073], [7.018, 7.751, 11.598], [8.733, 3.456, 14.187], [5.076, 2.428, 13.139], [2.85, 1.147, 18.875], [10.279, 3.262, 14.101], [10.241, 1.28, 18.211], [6.762, 5.514, 14.714], [6.572, 6.962, 15.609], [10.218, 7.217, 15.944], [8.116, 7.206, 10.72], [6.519, 2.102, 13.18], [3.875, 6.842, 13.202]]}, "structure_after_r2SCAN": {"cell_angstrom": [10.5, 10.5, 29.0], "elements": "O O O O O O O O O O Si O O Si O Si O Si Si Si O O Si O Si Si O O O O O O O O O Si Si Si Si O O O O Si Si Si Si O O O O O O Si O Si Si Si O Si Si O O O Si O O O O O O O O O Hf O O Hf O O O O Hf Hf O Hf Hf O O O O O O O Hf Hf Hf O O O Hf O O O O Hf O O O O O Hf Hf O O O O Hf O O O Hf Hf O O Hf Hf O O O Hf O Hf O O Hf Hf O Hf O Hf O O O O Be O Be O O Be Be O Be O Ge Ge O O O Be O", "tags": "111111010110011001101100110001111110100000001100101011010100010101000000212212122222111121121111122112211112221212222211212122112222211111212211111111111111111111", "positions_angstrom": [[3.172, 4.383, 12.896], [3.601, 1.813, 16.016], [7.247, 8.868, 12.616], [10.542, 9.761, 11.455], [2.383, 2.157, 13.751], [9.319, 5.135, 11.62], [4.453, 9.65, 7.222], [6.878, 0.691, 13.638], [8.537, 1.467, 6.773], [0.365, 7.106, 11.053], [4.044, 8.228, 12.39], [7.376, 3.233, 5.46], [0.946, 4.693, 7.462], [3.618, 2.888, 12.766], [5.95, 0.206, 11.115], [6.876, 3.673, 9.383], [5.668, 2.308, 6.985], [4.859, 1.784, 16.972], [1.847, 1.954, 10.564], [7.638, 4.477, 6.501], [7.036, 4.609, 10.644], [7.009, 2.109, 9.819], [7.037, 1.801, 6.245], [3.736, 7.984, 9.28], [0.797, 2.338, 13.258], [0.157, 10.313, 9.912], [4.227, 7.091, 6.874], [0.634, 2.072, 7.053], [2.06, 8.692, 7.355], [4.715, 9.552, 13.079], [7.027, 5.885, 12.905], [3.917, 5.757, 10.782], [5.343, 3.2, 17.662], [1.651, 0.475, 9.936], [1.634, 8.288, 17.865], [10.15, 5.696, 7.485], [7.812, 4.738, 12.018], [1.544, 3.213, 7.791], [5.978, 0.838, 9.632], [6.539, 0.26, 5.868], [0.088, 8.867, 9.187], [5.784, 6.479, 8.85], [7.687, 3.846, 7.999], [4.573, 2.698, 8.111], [0.19, 8.706, 14.935], [4.685, 6.876, 9.988], [0.469, 8.68, 7.605], [9.09, 5.178, 6.36], [5.328, 7.846, 11.206], [5.279, 3.87, 9.025], [0.486, 8.149, 13.465], [10.352, 9.984, 6.829], [3.234, 2.188, 11.329], [6.214, 10.065, 12.598], [9.738, 0.863, 8.96], [0.881, 8.392, 11.913], [5.798, 6.813, 7.243], [9.479, 6.398, 10.523], [4.536, 1.378, 9.067], [9.944, 0.983, 7.359], [3.575, 8.362, 7.691], [8.501, 2.193, 15.256], [6.461, 5.6, 6.414], [7.763, 3.334, 12.911], [6.073, 9.755, 7.084], [4.44, 0.789, 18.153], [9.519, 5.755, 8.979], [6.605, 8.215, 6.932], [3.15, 3.108, 7.45], [6.627, 10.364, 8.5], [1.504, 2.949, 9.379], [10.481, 7.232, 7.088], [4.937, 1.749, 21.658], [0.654, 2.208, 11.685], [1.435, 8.47, 23.048], [1.432, 9.724, 21.465], [6.635, 5.253, 19.844], [6.684, 5.886, 21.947], [3.258, 8.413, 19.764], [1.437, 6.998, 21.66], [6.683, 4.511, 23.418], [8.431, 9.726, 21.465], [10.184, 5.887, 21.948], [4.936, 3.218, 23.049], [5.791, 4.593, 15.379], [1.425, 9.613, 19.363], [1.841, 0.981, 15.642], [8.968, 0.707, 17.565], [8.434, 7.001, 21.658], [10.222, 0.527, 19.747], [1.605, 0.75, 17.974], [1.438, 4.473, 21.468], [4.724, 8.482, 17.657], [6.676, 0.443, 19.806], [7.102, 3.375, 16.279], [1.504, 4.384, 19.344], [7.889, 10.671, 15.61], [3.186, 2.071, 23.475], [3.184, 4.512, 23.426], [7.425, 9.358, 17.158], [8.498, 4.806, 19.291], [10.18, 2.072, 23.475], [3.186, 7.322, 23.476], [3.042, 3.06, 19.073], [9.349, 9.634, 14.99], [10.438, 7.049, 17.827], [1.579, 5.727, 17.847], [6.684, 9.762, 23.423], [8.435, 1.754, 21.649], [4.935, 7.001, 21.656], [6.718, 8.423, 19.374], [10.182, 0.636, 21.948], [4.863, 4.452, 19.216], [6.683, 7.32, 23.474], [10.184, 7.322, 23.474], [4.94, 9.725, 21.463], [4.932, 4.474, 21.467], [3.184, 0.636, 21.948], [3.234, 5.629, 19.802], [8.295, 4.732, 15.116], [1.434, 1.749, 21.665], [3.264, 7.143, 18.261], [4.936, 8.47, 23.047], [8.392, 6.392, 18.001], [3.185, 9.763, 23.416], [8.434, 3.22, 23.044], [4.997, 9.677, 19.357], [8.029, 3.527, 17.959], [8.434, 4.478, 21.462], [6.689, 2.069, 23.472], [8.434, 8.471, 23.049], [10.183, 4.514, 23.419], [6.687, 0.634, 21.947], [3.047, 0.406, 19.947], [5.0, 5.969, 17.935], [8.271, 9.852, 19.106], [6.558, 7.475, 17.503], [9.972, 8.598, 19.072], [1.434, 3.222, 23.052], [0.418, 2.243, 16.485], [3.185, 5.884, 21.952], [10.179, 9.763, 23.42], [10.305, 5.703, 19.769], [6.25, 1.432, 16.223], [0.283, 1.14, 14.248], [3.665, 5.667, 12.303], [2.522, 8.598, 11.834], [10.061, 2.276, 15.187], [1.482, 9.58, 15.465], [10.441, 3.154, 19.008], [7.058, 7.812, 11.562], [8.805, 3.612, 14.114], [5.122, 2.527, 13.105], [3.042, 1.462, 18.811], [10.361, 3.45, 14.002], [10.407, 1.601, 18.146], [6.862, 5.762, 14.646], [6.778, 7.224, 15.54], [10.352, 7.488, 15.954], [8.15, 7.263, 10.68], [6.567, 2.194, 13.132], [3.962, 6.887, 13.226]]}, "run_times": ["melt and quench of 2 cells with the learned potential PET-MAD, 64 runs (162 atoms): 2,275 to 5,627 s each on 4 vCPUs (AMD EPYC, Intel Xeon).", "r²SCAN relaxation, 128 runs (162 atoms): 109 to 960 s each on 16 vCPUs (AMD EPYC, Intel Xeon).", "HSE06 single point, 4 runs (162 atoms): 334 to 816 s each on 16 vCPUs (AMD EPYC, Intel Xeon)."]}